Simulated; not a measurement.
{"formula": "RuBr4", "space_group": "Cmmm", "property": "refractive index and optical absorption", "method": {"name": "r²SCAN+rVV10 by independent particles, moved to HSE06's gap, without excitons, local fields, phonons or spin–orbit coupling", "program": "dft", "known_error": "We have no test on magnets, and in our tests on 54 other crystals with direct gaps over 1.2 eV, it missed the refractive index measured below the gap by 3% on average."}, "notes": ["In a magnet one shift for all transitions is crude, and those within an ion's own shell, which colour many such crystals, are missing. Its magnetic order, with its orbitals, has less symmetry than the given structure, and so adds to any difference between polarisations. Domains, or warmth, would average that part out. Local fields would lower the index and the absorption most for light polarised perpendicular to its chains.", "The onsets share the error of HSE06's gap. In our one test on a magnet of a 4d or 5d metal HSE06's gap was about 2 eV wider than the measured one, and in 44 magnetic insulators of 3d metals it missed by 0.7 eV on average.", "The remaining notes are on the crystal's structure and ground state.", "Without a U, the gap in r²SCAN+rVV10 of a compound with moments on an open d shell can be several times too narrow.", "r²SCAN+rVV10 can choose the wrong magnetic order, or give one to a crystal that really has none."], "caution": "The crystal's structure or ground state is in some doubt; see the notes after the results.", "structure": {"cell": {"a": 8.333, "b": 8.822, "c": 3.721}, "sites": [["Ru", "2a", 0, 0, 0], ["Br", "4g", 0.2894, 0, 0], ["Br", "4j", 0, 0.1928, 0.5]], "relaxed_in": "r²SCAN+rVV10", "starting_structure": "a calculated one, made by putting other elements into a structure from the Materials Project or the Crystallography Open Database and relaxing it with the learned potential PET-OMat"}, "values": {"refractive_index_at_long_wavelengths": 2.86, "electronic_permittivity": 8.17, "refractive_index_at_589_nm": 2.84, "refractive_index_at_589_nm_by_polarisation": {"along a": 3.31, "along b": 2.63, "along c": 2.7}, "birefringence_at_long_wavelengths": 0.661, "birefringence_at_589_nm": 0.678, "abbe_number": null, "onset_of_direct_absorption_at_1_per_μm_eV": 1.59, "onset_above_band_gap_eV": 0.11, "onset_of_direct_absorption_at_10_per_μm_eV": 1.7, "direct_absorption_at_589_nm_per_μm": 38, "efficiency_of_an_ideal_solar_cell_0.5_μm_thick_by_direct_absorption_percent": 28.0}, "ground_state": {"method": "r²SCAN+rVV10", "program": "dft", "energy_above_hull_meV_per_atom": 0, "magnetic_order": "antiferromagnetic"}, "notes_on_the_results": {"notes": ["Every transition is moved up by 0.77 eV, which makes the least direct gap 1.58 eV, as in HSE06. The band gap in HSE06 is 1.48 eV, and without phonons nothing is absorbed between the two.", "The transition across r²SCAN+rVV10's least direct gap is weak: its Kane energy 2|p|²/m is 0.06 eV, as a mean over polarisations (0.00 along a, 0.17 along b and 0.00 along c). The first transition at that point whose mean Kane energy is 1 eV or more lies 2.27 eV higher.", "The polarisations' onsets lie close together: their spread, from where one reaches 1 per μm to where all do, is 0.04 eV.", "Up to 9 eV, the mean ε₂, smoothed by 0.1 eV, has peaks of 12 at 2.0 eV, 6.9 at 3.7 eV and 5.7 at 4.9 eV.", "Light of 589 nm lies above the direct gap, so the index there is the real part of a complex one, which we haven't tested and which can change fast with the wavelength. The mean index doesn't rise from 656 nm to 486, where it is 3.97 and 2.02, so it has no Abbe number.", "Sunlight (AM1.5G) offers 29.8 mA/cm² above the band gap of 1.48 eV, of which a film 500 nm thick on a mirror, with no reflection at its front, absorbs 25.9 by direct transitions. With only the radiative loss of a perfect absorber with that gap, a film's efficiency would be 28.0%.", "The remaining notes are on the crystal's structure and ground state.", "In its magnetic order, a distortion shifts atoms by up to 0.01 Å, which is averaged out in the structure that is given.", "The ground state leaves out spin–orbit coupling, which is strong on Ru, and can change or remove the moments, and with them the order and any gap."]}, "run_times": {"this_property": ["HSE06 single point with band energies (20 atoms, 16 k-points, bands at 7 k-points, spin-polarised): 52 s on 16 vCPUs (Intel Xeon).", "r²SCAN+rVV10 single point with independent-particle optics (20 atoms, 72 k-points, 36-point k-mesh for the optics, 206 bands, k·p interpolation between the k-points, spin-polarised): 2.3 min on 16 vCPUs (Intel Xeon).", "r²SCAN+rVV10 single point with independent-particle optics (20 atoms, 72 k-points, 1 k-point for the optics, 51 empty bands, spin-polarised): 42 s on 16 vCPUs (Intel Xeon).", "Together these used 61 vCPU-minutes."]}}